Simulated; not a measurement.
{"formula": "In3Se4", "space_group": "R-3m", "property": "optical response and colour of a metal", "method": {"name": "r²SCAN+rVV10", "program": "dft", "known_error": "In our tests on 21 metals, its reflectance near 633 nm missed the measured one by 4 percentage points in the median, but by 19 to 28 in copper, TiN and AuAl₂, and in an earlier test by 38 in VN."}, "notes": ["The spectrum is that of independent particles, without local fields or spin–orbit coupling. The free electrons' damping isn't calculated, but taken as 0.1 eV. The transitions between bands are smeared by 0.1 eV, and their lifetimes, which would smooth peaks and dips, are left out.", "A reflectance is a flat surface's at normal incidence, and the colour is that of its mirror reflection in daylight. They and ε are means over polarisations. The film is free-standing and has that mean ε, and the sunlight is AM1.5G. The sphere is far smaller than the wavelength, and a value for a range is a mean over photon energy. The dip is the lowest clear local minimum from 390 to 750 nm, and its place is only rough.", "Local fields would change ε most for light polarised perpendicular to its layers.", "The lowest plasmon is taken as the first energy at which ε₁ rises through zero with an ε₂ under 2, or under 5 if that zero is sharp. The strongest peak of energy loss can lie far higher. Over 8 eV ε₁ often grazes zero, so the plasmon can be many eV wide, and another zero could have counted. Its energy hasn't been tested against measurement."], "values": {"unscreened_plasma_energy_of_free_electrons_eV": 3.38, "least_unscreened_plasma_energy_over_polarisations_eV": 1.2, "polarisation_of_plasmon_and_onset": "across c", "lowest_plasmon_eV": 15.51, "interband_onset_eV": 1.11, "reflectance_percent": {"450 nm": 34, "550 nm": 29, "633 nm": 25, "650 nm": 26}, "permittivity_at_633_nm": {"ε1": 6.0, "ε2": 2.9}, "dip_in_reflectance": {"wavelength_nm": 610, "reflectance_percent": 24}, "interband_ε2": {"0.5 eV": 0.0, "0.75 eV": 0.14, "1 eV": 3.7, "1.25 eV": 16, "1.5 eV": 6.0, "2 eV": 2.5, "3 eV": 7.7, "5 eV": 9.4}, "colour_CIELAB": {"L*": 60, "a*": -3, "b*": -8, "C*": 8}, "sunlight_absorbed_by_an_opaque_piece_percent": 62, "daylight_through_a_10_nm_film_percent": 60, "width_of_hyperbolic_range_eV": 0.81, "absorption_of_a_small_sphere_in_water_um2_per_um3": {"400 to 700 nm": 7.9, "700 to 1350 nm": 12}, "mean_interband_ε2_from_800_to_2500_nm": 5.5}, "structure": {"cell": {"a": 3.997, "c": 38.235}, "sites": [["In", "3a", 0, 0, 0], ["In", "6c", 0, 0, 0.4264], ["Se", "6c", 0, 0, 0.1271], ["Se", "6c", 0, 0, 0.2906]], "relaxed_in": "r²SCAN+rVV10", "starting_structure": "a calculated one from the Materials Cloud three-dimensional crystals database, as copied in the data set Massive Atomic Diversity"}, "ground_state": {"method": "r²SCAN+rVV10", "program": "dft", "energy_above_hull_meV_per_atom": 11, "magnetic_order": "none"}, "notes_on_the_results": {"notes": ["The free electrons' plasma energy is 3.38 eV (4.1 across c and 1.2 along c). The plasmon is given for light polarised across c, where the crystal conducts best. That polarisation's ε₁ first rises through zero at 1.27 eV, but with an ε₂ of 2.2 that is too damped to count as a plasmon. With such a loss a zero counts only if its width is under a fifth of its energy, and this one's is 0.37 eV. The lowest zero that is sharp, or has little loss, is the plasmon at 15.51 eV.", "Up to 8 eV, the mean ε₂ of the transitions between bands has local peaks of 17 at 1.2 eV and 16 at 3.6 eV. For light polarised across c, the ε₂ of the transitions between bands first reaches 1 at 1.11 eV. A clear window, in which it stays under 1 just above the plasmon, is looked for only where the plasmon lies under 5 eV.", "At 633 nm, depending on the polarisation, it reflects 24% across c and 28% along c, a contrast of 5 points by the unrounded values.", "Between 0.5 and 5 eV, a small sphere of it in water absorbs with its most prominent peak at 1.07 eV, where its cross-section for each volume is 35 μm² per μm³ and ε is −3.4 + 2.2i for the polarisation that absorbs most. By 5 eV that cross-section has risen further, to 48. The sphere's plasmon needs ε₁ near −3.5 and a small ε₂.", "From 0.3 eV, the lowest energy that is looked at, to 1.11 eV the crystal is hyperbolic: ε₁ is negative for one polarisation and positive for another, and in both larger in size than ε₂. The loss matters least at 0.71 eV, where ε is −22 + 4.5i across c and 22 + 0.55i along c. Its upper end is set by the negative ε₁, where ε is −2.2 + 2.2i across c."]}, "run_times": {"this_property": ["r²SCAN+rVV10 single point with independent-particle optics (7 atoms, 432 k-points, 50 empty bands): 7.6 min on 4 vCPUs (AMD EPYC)."]}}